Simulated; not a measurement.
{"formula": "Sr3Pb3SnS8", "space_group": "R-3m", "property": "refractive index and optical absorption", "method": {"name": "r²SCAN+rVV10 by independent particles, moved to HSE06's gap, without excitons, local fields, phonons or spin–orbit coupling", "program": "dft", "known_error": "In our tests on 54 crystals with direct gaps over 1.2 eV, it missed the refractive index measured below the gap by 3% on average, while Abbe numbers were about a quarter too high, and absorption near the edge was often only half the measured."}, "notes": ["If p, d or f levels of Pb form a band edge, spin–orbit coupling mixes them, which can brighten a weak or forbidden transition, though not one that parity forbids, and can shrink the spread between polarisations.", "The onsets share the error of HSE06's gap. In our tests on 150 semiconductors to which it gave 1 to 4 eV, HSE06 missed the measured gap by 0.3 eV on average, and was up to about 1 eV too narrow in ionic ones.", "Coordinates of k are in the reciprocal axes of the conventional cell."], "caution": "Some of these results are doubtful; see the notes after them.", "structure": {"cell": {"a": 8.403, "c": 20.496}, "sites": [["Sr", "9d", 0.5, 0, 0.5], ["Pb", "9e", 0.5, 0, 0], ["Sn", "3b", 0, 0, 0.5], ["S", "6c", 0, 0, 0.2488], ["S", "18h", 0.1465, 0.8535, 0.5733]], "relaxed_in": "r²SCAN+rVV10", "starting_structure": "a calculated one from the Alexandria database"}, "values": {"refractive_index_at_long_wavelengths": 2.5, "electronic_permittivity": 6.24, "refractive_index_at_589_nm": 2.69, "refractive_index_at_589_nm_by_polarisation": {"across c": 2.65, "along c": 2.75}, "birefringence_at_long_wavelengths": 0.076, "birefringence_at_589_nm": 0.095, "abbe_number": null, "onset_of_direct_absorption_at_1_per_μm_eV": 2.61, "onset_above_band_gap_eV": 1.24, "onset_of_direct_absorption_at_10_per_μm_eV": 3.86, "direct_absorption_at_589_nm_per_μm": 0.15, "efficiency_of_an_ideal_solar_cell_0.5_μm_thick_by_direct_absorption_percent": 7.4}, "ground_state": {"method": "r²SCAN+rVV10", "program": "dft", "energy_above_hull_meV_per_atom": 52, "magnetic_order": "none"}, "notes_on_the_results": {"notes": ["Every transition is moved up by 0.51 eV, which makes the least direct gap 1.81 eV, as in HSE06. The band gap in HSE06 is 1.37 eV, and without phonons nothing is absorbed between the two.", "The transition across r²SCAN+rVV10's least direct gap, at the zone-boundary point k = (0, 0, 1.5), is weak: its Kane energy 2|p|²/m is 0.09 eV, as a mean over polarisations (0.00 across c and 0.26 along c). The first transition at that point whose mean Kane energy is 1 eV or more lies 1.18 eV higher.", "Direct absorption that is under 1 per μm, but can still matter in a thick piece, begins at the least direct gap of 1.81 eV.", "Some polarisation reaches 1 per μm at 2.40 eV, and at 2.77 eV all of them do, a spread of 0.37 eV. By axis, it is first reached at 2.40 eV across c and 2.77 eV along c. In between, the strongest absorption falls back to 0.63 per μm, at 2.50 eV.", "Up to 9 eV, the mean ε₂, smoothed by 0.1 eV, has peaks of 13 at 5.1 eV, 14 at 6.0 eV and 4.5 at 7.9 eV.", "Light of 589 nm lies above the direct gap, so the index there is the real part of a complex one, which we haven't tested and which can change fast with the wavelength. The mean index rises by 0.1588 from 656 to 486 nm, for an Abbe number of 10.6, which doesn't count, since the crystal absorbs at or near those wavelengths.", "Sunlight (AM1.5G) offers 34.1 mA/cm² above the band gap of 1.37 eV, of which a film 500 nm thick on a mirror, with no reflection at its front, absorbs 7.8 by direct transitions. With only the radiative loss of a perfect absorber with that gap, a film's efficiency would be 7.4%. With so indirect a gap a real film also absorbs with a phonon's help, as silicon does, and could be far more efficient.", "Spin–orbit coupling, which is left out, narrows the least direct gap by 0.06 eV, and may move the onsets by as much.", "The remaining notes are on the crystal's structure and ground state.", "Spin–orbit coupling narrows the gap in r²SCAN+rVV10 little, if at all. In our tests on such compounds of Pb, Bi or Po, that gap was typically 20 to 30% narrower than HSE06's, which may itself be too wide."]}, "run_times": {"this_property": ["HSE06 single point with band energies (15 atoms, 50 k-points, bands at 1 k-point): 30 s on 16 vCPUs (Intel Xeon).", "r²SCAN+rVV10 single point with independent-particle optics (15 atoms, 108 k-points, 157 bands, k·p interpolation between the k-points): 2.0 min on 4 vCPUs (Intel Xeon).", "r²SCAN+rVV10 single point with independent-particle optics (15 atoms, 108 k-points, 1 k-point for the optics, 39 empty bands): 58 s on 4 vCPUs (Intel Xeon).", "Together these used 20 vCPU-minutes."]}}